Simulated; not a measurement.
{"material": "amorphous SiO₂/largely crystalline HfO₂ with an oxide layer of Ta", "family": "dipole layers between amorphous silica and largely crystalline hafnia", "design": {"dopant": "Ta", "codopant": null, "share": 50}, "added_cations_1e14_per_cm2": {"Ta": 7.26}, "method": "Learned potentials made this structure. NEP89 quenched the two films, and PET-MAD relaxed them, and then, with every mass set to 25 u, melted the middle of the stack at 5000 K, held it at 3200 K for 4.5 ps, cooled it to 1400 K in 9 ps and then to 100 K, and relaxed it. r²SCAN at 500 eV (PAW, Γ point, dipole correction) then relaxed it for up to 12 steps, towards 0.12 eV/Å. Atoms tagged 0 stayed where the potentials put them, and those tagged 2 moved as one body. The undoped stacks' and crystalline oxides' values were calculated beforehand in the DFT code, with the same PAW files. A threshold shift is the vacuum step of a blank, which is the same stack with a layer of HfO₂, less this stack's.", "check_against_measurements": "This method missed its check: for six elements, differences between mean shifts were 0.32 V off, where 0.25 was allowed and predicting no change gives 0.44. That supports a large change's direction, and not its size. The other quantities are unchecked.", "limits": "There is no silicon channel, gate metal or fixed charge, and the layer was put at the interface by hand. The potentials have no explicit long-range electrostatics. PET-MAD's energies favour large dipoles more than r²SCAN's do, so it probably exaggerates differences between layers. The slab's free faces can set its gap. The melt's height is fixed by an assumed volume for each oxide, which the added thickness mostly repeats.", "note": "This is one small glass. Its step scatters from glass to glass by 0.6 to 1.2 V, depending on the layer, so only the mean of many is a prediction. A state's shares are as the DFT code divides it among the atoms, and another division would give other shares.", "zero_of_the_shifts": "The blank only adds HfO₂ to HfO₂, which should shift nothing, yet its vacuum step lies 0.26 ± 0.05 V from that of the stack with no layer, for an unknown cause. So the zero of these shifts is unsure by about that much, and those from the blank were mostly more negative than the measured ones. This layer's mean shift is negative from the blank and positive from the stack with no layer, so the calculation doesn't show which way it moves a threshold.", "threshold_shift_of_all_cells_V": {"mean": -0.119, "standard_error": 0.067, "cells": 127, "mean_from_the_stack_with_no_layer": 0.142}, "r2SCAN": {"vacuum_step_hafnia_less_silica_eV": -0.972, "slab_gap_eV": 3.844, "highest_filled_state_shares": {"Si": 0.0, "O": 0.95, "Hf": 0.05, "Ta": 0.0}, "lowest_empty_state_shares": {"Si": 0.0, "O": 0.36, "Hf": 0.03, "Ta": 0.61}, "threshold_shift_V": -0.421, "largest_force_left_eV_per_angstrom": 0.115, "dopants": {"Ta": {"effective_coordination_number": 4.57, "oxygen_bond_angstrom": 1.911, "share_of_its_oxygens_on_Si": 0.0, "share_of_its_oxygens_on_Hf": 0.5}}, "Si_O_Si_bridges": 48, "oxygens_on_one_Si": 0, "O_O_bonds": 0}, "structure_from_the_learned_potentials": {"cell_angstrom": [10.5, 10.5, 30.0], "elements": "Si O O O O O O O O O Si Si O Si O O O O O Si O O Si Si Si O O Si O O O O O Si Si Si Si O O O Si O Si O O Si O Si O O O O O O O Si Si O O Si O Si Si O O Si O O O O O Si Hf Hf O Hf Hf O O O Hf O Hf O O O O O O O O O O O Hf Hf O O O O O O O O O O O Hf O O O Hf O Hf Hf O Hf O O Hf O Hf Hf O O Hf O O Hf O O Hf Hf O Hf O O O Hf O Hf O O Hf Ta Ta Ta O O O O O O Ta Ta O O O O Ta O O O Ta O O Ta O O O O O", "tags": "0100100000001111101000011001101000111101010101101010101100100110000111101112121222122222222111221122211212211212121112121222111221112121111212211111111111111111111111111111", "positions_angstrom": [[1.001, 0.464, 6.368], [0.773, 9.313, 10.165], [0.733, 9.462, 5.741], [10.414, 1.648, 6.026], [2.718, 8.992, 12.005], [9.079, 9.995, 8.705], [3.467, 5.588, 7.58], [7.79, 6.24, 5.38], [2.524, 7.428, 5.755], [0.857, 7.606, 7.693], [3.625, 1.691, 6.832], [9.263, 5.832, 5.963], [0.519, 0.002, 12.499], [4.188, 9.569, 11.724], [6.303, 1.969, 12.466], [7.594, 4.094, 12.288], [7.34, 6.649, 11.654], [1.061, 4.887, 7.93], [9.93, 8.899, 15.77], [0.24, 6.236, 8.323], [2.949, 3.075, 7.318], [9.174, 3.035, 8.059], [0.988, 7.881, 6.09], [8.166, 5.304, 11.394], [2.364, 3.74, 11.367], [4.939, 6.402, 5.432], [7.831, 2.153, 6.002], [0.077, 1.471, 11.781], [0.332, 6.412, 9.907], [4.55, 7.909, 7.512], [4.902, 1.849, 10.24], [6.599, 3.22, 8.059], [0.977, 0.293, 7.974], [2.572, 4.368, 8.192], [7.714, 2.535, 11.894], [0.049, 10.427, 9.232], [0.528, 6.197, 11.501], [7.422, 9.035, 10.564], [10.41, 6.859, 5.37], [1.939, 9.891, 15.26], [3.802, 6.824, 6.547], [7.773, 2.345, 10.279], [9.294, 2.764, 6.436], [8.094, 4.824, 9.816], [5.089, 1.95, 6.164], [6.428, 7.845, 11.101], [2.68, 3.94, 9.769], [7.906, 3.385, 9.037], [1.217, 2.638, 11.802], [3.947, 0.714, 8.065], [4.418, 9.792, 10.132], [9.305, 6.053, 7.587], [10.371, 1.202, 10.205], [6.349, 5.993, 7.542], [1.797, 5.213, 11.831], [4.783, 1.94, 11.857], [7.565, 9.588, 9.036], [6.233, 4.165, 5.605], [0.586, 7.672, 12.197], [6.339, 5.727, 5.935], [6.504, 0.295, 8.81], [4.97, 0.549, 9.278], [1.138, 9.129, 11.734], [2.498, 0.951, 5.92], [7.126, 8.416, 8.017], [6.422, 2.822, 6.473], [9.533, 4.225, 5.71], [9.675, 5.461, 11.958], [5.636, 7.205, 9.828], [3.744, 3.193, 12.096], [5.347, 8.495, 12.137], [5.906, 7.376, 8.247], [1.681, 2.418, 20.621], [8.69, 2.866, 20.483], [5.139, 5.501, 15.309], [8.802, 7.019, 24.201], [5.188, 7.964, 20.515], [1.798, 8.273, 22.617], [3.463, 9.41, 20.904], [1.802, 0.298, 22.812], [3.551, 9.685, 23.1], [5.301, 8.273, 22.619], [7.078, 5.536, 19.265], [0.054, 5.869, 24.625], [3.551, 3.062, 24.572], [8.801, 5.546, 22.815], [0.051, 8.309, 24.574], [5.3, 3.022, 22.616], [7.047, 3.061, 24.571], [7.051, 8.311, 24.576], [3.552, 0.622, 24.625], [1.87, 3.976, 19.478], [2.423, 7.365, 15.989], [0.731, 3.934, 17.296], [3.552, 4.434, 23.1], [0.051, 9.684, 23.103], [1.821, 6.312, 18.573], [5.238, 6.528, 19.032], [0.052, 3.06, 24.57], [7.05, 0.622, 24.63], [1.802, 3.024, 22.616], [7.155, 9.44, 20.982], [10.399, 4.119, 20.993], [3.552, 5.871, 24.628], [3.911, 4.278, 20.999], [8.8, 8.273, 22.619], [5.303, 0.297, 22.811], [10.32, 0.172, 19.076], [8.758, 0.784, 15.242], [5.3, 5.548, 22.812], [0.192, 6.823, 20.588], [7.051, 9.684, 23.105], [3.334, 6.906, 20.612], [1.803, 7.018, 24.199], [5.325, 2.777, 20.507], [8.763, 4.217, 18.988], [6.935, 0.137, 19.24], [8.8, 0.297, 22.816], [4.871, 8.493, 15.891], [5.302, 1.769, 24.199], [7.054, 6.938, 20.735], [8.801, 1.769, 24.2], [5.301, 7.019, 24.201], [7.05, 5.872, 24.625], [7.104, 1.631, 20.709], [3.724, 0.187, 19.194], [6.993, 4.211, 20.901], [0.052, 0.621, 24.626], [1.802, 1.77, 24.199], [8.797, 3.392, 15.929], [0.038, 9.423, 20.883], [1.74, 8.126, 20.164], [7.05, 4.434, 23.1], [10.261, 1.591, 20.547], [0.052, 4.434, 23.1], [3.575, 1.698, 20.726], [8.62, 9.369, 18.882], [5.379, 9.349, 19.107], [8.812, 8.068, 20.553], [1.804, 5.548, 22.809], [0.073, 5.231, 19.288], [3.547, 8.312, 24.571], [8.8, 3.023, 22.617], [3.545, 5.315, 19.348], [0.194, 0.152, 15.398], [0.091, 3.537, 15.63], [7.791, 1.638, 16.574], [1.745, 0.746, 19.323], [5.356, 4.046, 18.765], [5.337, 1.414, 18.989], [6.844, 0.194, 17.129], [8.824, 6.707, 18.955], [0.684, 1.977, 14.772], [6.253, 7.147, 15.78], [9.452, 7.964, 17.335], [2.908, 8.808, 18.37], [6.804, 5.455, 17.127], [4.212, 0.53, 12.446], [9.141, 1.916, 12.436], [1.784, 5.808, 16.593], [3.681, 0.395, 17.124], [6.186, 2.727, 16.172], [7.616, 7.89, 16.913], [3.245, 9.214, 16.524], [0.236, 0.671, 17.119], [8.566, 1.536, 18.457], [5.361, 4.315, 16.718], [7.07, 7.332, 14.283], [0.402, 8.7, 18.461], [1.054, 5.024, 14.946], [3.43, 4.798, 17.158], [10.374, 6.351, 16.974]]}, "structure_after_r2SCAN": {"cell_angstrom": [10.5, 10.5, 30.0], "elements": "Si O O O O O O O O O Si Si O Si O O O O O Si O O Si Si Si O O Si O O O O O Si Si Si Si O O O Si O Si O O Si O Si O O O O O O O Si Si O O Si O Si Si O O Si O O O O O Si Hf Hf O Hf Hf O O O Hf O Hf O O O O O O O O O O O Hf Hf O O O O O O O O O O O Hf O O O Hf O Hf Hf O Hf O O Hf O Hf Hf O O Hf O O Hf O O Hf Hf O Hf O O O Hf O Hf O O Hf Ta Ta Ta O O O O O O Ta Ta O O O O Ta O O O Ta O O Ta O O O O O", "tags": "0100100000001111101000011001101000111101010101101010101100100110000111101112121222122222222111221122211212211212121112121222111221112121111212211111111111111111111111111111", "positions_angstrom": [[1.001, 0.464, 6.368], [0.773, 9.318, 10.16], [0.733, 9.462, 5.741], [10.414, 1.648, 6.026], [2.716, 9.001, 11.984], [9.079, 9.995, 8.705], [3.467, 5.588, 7.58], [7.79, 6.24, 5.38], [2.524, 7.428, 5.755], [0.857, 7.606, 7.693], [3.625, 1.691, 6.832], [9.263, 5.832, 5.963], [0.527, 0.017, 12.484], [4.19, 9.567, 11.714], [6.316, 1.96, 12.455], [7.584, 4.097, 12.277], [7.345, 6.641, 11.63], [1.061, 4.887, 7.93], [10.106, 9.004, 15.576], [0.24, 6.236, 8.323], [2.949, 3.075, 7.318], [9.174, 3.035, 8.059], [0.988, 7.881, 6.09], [8.175, 5.301, 11.388], [2.386, 3.75, 11.352], [4.939, 6.402, 5.432], [7.831, 2.153, 6.002], [0.092, 1.489, 11.757], [0.312, 6.416, 9.906], [4.55, 7.909, 7.512], [4.901, 1.848, 10.236], [6.599, 3.22, 8.059], [0.977, 0.293, 7.974], [2.572, 4.368, 8.192], [7.722, 2.54, 11.881], [0.049, 10.425, 9.228], [0.529, 6.196, 11.498], [7.417, 9.039, 10.564], [10.41, 6.859, 5.37], [2.117, 10.008, 15.076], [3.802, 6.824, 6.547], [7.768, 2.341, 10.27], [9.294, 2.764, 6.436], [8.109, 4.817, 9.813], [5.089, 1.95, 6.164], [6.432, 7.843, 11.1], [2.711, 3.949, 9.761], [7.906, 3.385, 9.037], [1.239, 2.643, 11.749], [3.947, 0.714, 8.065], [4.424, 9.791, 10.127], [9.305, 6.053, 7.587], [10.371, 1.201, 10.192], [6.349, 5.993, 7.542], [1.808, 5.219, 11.808], [4.794, 1.94, 11.851], [7.565, 9.588, 9.036], [6.233, 4.165, 5.605], [0.584, 7.674, 12.185], [6.339, 5.727, 5.935], [6.504, 0.295, 8.81], [4.971, 0.548, 9.276], [1.137, 9.13, 11.724], [2.498, 0.951, 5.92], [7.126, 8.416, 8.017], [6.422, 2.822, 6.473], [9.533, 4.225, 5.71], [9.683, 5.449, 11.96], [5.638, 7.206, 9.825], [3.761, 3.202, 12.092], [5.336, 8.484, 12.129], [5.906, 7.376, 8.247], [1.852, 2.555, 20.422], [8.857, 3.016, 20.282], [5.365, 5.648, 15.08], [8.967, 7.163, 23.995], [5.323, 8.088, 20.311], [1.964, 8.417, 22.411], [3.612, 9.54, 20.7], [1.967, 0.442, 22.606], [3.716, 9.829, 22.894], [5.466, 8.417, 22.413], [7.246, 5.686, 19.067], [0.22, 6.013, 24.419], [3.716, 3.206, 24.366], [8.967, 5.69, 22.609], [0.216, 8.453, 24.368], [5.465, 3.166, 22.409], [7.212, 3.205, 24.365], [7.216, 8.455, 24.37], [3.718, 0.766, 24.419], [2.034, 4.107, 19.275], [2.591, 7.497, 15.79], [0.918, 4.028, 17.076], [3.717, 4.578, 22.894], [0.216, 9.828, 22.897], [1.983, 6.421, 18.347], [5.397, 6.666, 18.832], [0.217, 3.204, 24.364], [7.216, 0.766, 24.424], [1.967, 3.168, 22.41], [7.358, 9.603, 20.78], [10.566, 4.264, 20.789], [3.717, 6.015, 24.422], [4.07, 4.415, 20.785], [8.966, 8.417, 22.413], [5.468, 0.442, 22.605], [10.492, 0.318, 18.883], [8.925, 0.884, 15.071], [5.465, 5.692, 22.606], [0.37, 6.964, 20.398], [7.216, 9.828, 22.899], [3.482, 7.029, 20.396], [1.968, 7.162, 23.993], [5.487, 2.918, 20.306], [8.935, 4.369, 18.786], [7.1, 0.276, 19.053], [8.966, 0.441, 22.61], [5.06, 8.624, 15.686], [5.467, 1.913, 23.993], [7.216, 7.1, 20.52], [8.966, 1.913, 23.994], [5.466, 7.163, 23.995], [7.215, 6.016, 24.419], [7.271, 1.786, 20.509], [3.884, 0.328, 18.989], [7.157, 4.366, 20.694], [0.217, 0.765, 24.42], [1.968, 1.914, 23.993], [8.97, 3.508, 15.721], [0.203, 9.579, 20.683], [1.902, 8.267, 19.975], [7.215, 4.579, 22.894], [10.426, 1.741, 20.343], [0.218, 4.578, 22.894], [3.742, 1.832, 20.529], [8.794, 9.51, 18.668], [5.543, 9.487, 18.937], [8.98, 8.223, 20.354], [1.969, 5.692, 22.603], [0.242, 5.38, 19.096], [3.712, 8.456, 24.365], [8.966, 3.167, 22.411], [3.708, 5.441, 19.13], [0.36, 0.249, 15.208], [0.261, 3.64, 15.417], [7.957, 1.757, 16.39], [1.911, 0.897, 19.114], [5.521, 4.182, 18.552], [5.501, 1.548, 18.798], [7.003, 0.322, 16.94], [9.009, 6.85, 18.773], [0.852, 2.073, 14.571], [6.451, 7.29, 15.571], [9.615, 8.095, 17.156], [3.084, 8.924, 18.174], [6.976, 5.602, 16.935], [4.224, 0.528, 12.434], [9.163, 1.948, 12.407], [1.94, 5.939, 16.38], [3.854, 0.519, 16.932], [6.358, 2.859, 15.992], [7.769, 8.026, 16.762], [3.428, 9.332, 16.329], [0.419, 0.787, 16.925], [8.735, 1.683, 18.258], [5.538, 4.459, 16.508], [7.322, 7.535, 14.112], [0.57, 8.827, 18.282], [1.2, 5.156, 14.743], [3.613, 4.952, 16.927], [10.526, 6.472, 16.776]]}, "run_times": ["melt and quench of 2 cells with the learned potential PET-MAD, 64 runs (172 atoms): 2,169 to 5,211 s each on 4 vCPUs (AMD EPYC, Intel Xeon).", "r²SCAN relaxation, 128 runs (172 atoms): 123 to 933 s each on 16 vCPUs (AMD EPYC, Intel Xeon).", "HSE06 single point, 4 runs (172 atoms): 501 to 856 s each on 16 vCPUs (AMD EPYC, Intel Xeon)."]}